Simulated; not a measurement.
{"formula": "Ga2O3", "space_group": "C2/m", "property": "point defect", "of": {"defect": "interstitial O"}, "method": {"name": "r²SCAN supercell at one k-point, searched from several starting structures in PBEsol, relaxed in VASP, given its energies by single points in our DFT code, corrected for its size, and set against HSE06's band edges, with VASP's changes of energy in a larger supercell of 160 atoms", "program": "VASP 6.6.1 for the supercells' structures, with our DFT code for their energies, our DFT code for the band edges and the permittivity, and pydefect 0.10.1 for the correction", "known_error": "This sort of defect wasn't checked systematically, but donors' levels deeper than 0.1 eV were 0.4 eV from measured ones on average, and anion vacancies' 0.6 eV; formation energies were 0.5 eV off for Schottky and Frenkel pairs, nearly all in halides, and a like calculation of neutral oxygen vacancies was 0.8 eV off; those tests had no larger supercell. All those tests but the oxygen vacancies' had VASP's energies for the supercells, and not our DFT code's. The cells weren't relaxed again in our DFT code, which would usually change the energies only slightly. A capture's relaxation and emission peak are more sensitive to that."}, "notes": ["Charges from +4 to −2 were calculated, in a supercell of 80 atoms whose images lie 9.5 Å apart. There, at one mean-value k-point, away from Γ, VASP relaxed 53 defect structures with PBEsol, and then, with r²SCAN, the best at each charge that the defect held. A relaxation stops, often at its first step in the second functional, once it is predicted to gain under 4 meV more in the first or 8 meV in the second, and that gain is counted. One that runs out of steps may have up to 50 meV left. The size correction (after Kumagai and Oba) uses a static permittivity of 10.0 to 12.4 by axis.", "O₂ is taken as no richer than at 1000 K and 1 bar, and all else is at 0 K.", "The remaining notes are on the crystal's structure and ground state.", "The gap in r²SCAN is typically 20 to 30% too narrow, by our tests."], "caution": "Some of these results are doubtful; see the notes after them.", "structure": {"cell": {"a": 12.255, "b": 3.039, "c": 5.808, "beta": 103.81}, "sites": [["Ga", "4i", 0.0905, 0, 0.2948], ["Ga", "4i", 0.3413, 0, 0.1855], ["O", "4i", 0.1642, 0, 0.6092], ["O", "4i", 0.1733, 0, 0.0635], ["O", "4i", 0.4963, 0, 0.7562]], "relaxed_in": "r²SCAN", "starting_structure": "a measured one from the Crystallography Open Database"}, "values": {"host_band_gap_eV": 4.18, "stable_charges": null, "transition_levels": [{"charges": "+3/+2", "above_valence_band_eV": null, "below_conduction_band_eV": null}, {"charges": "+2/+1", "above_valence_band_eV": null, "below_conduction_band_eV": null}, {"charges": "+1/0", "above_valence_band_eV": 1.4, "below_conduction_band_eV": 2.78}, {"charges": "0/-1", "above_valence_band_eV": 3.17, "below_conduction_band_eV": 1.01}, {"charges": "-1/-2", "above_valence_band_eV": 3.2, "below_conduction_band_eV": 0.98}], "formation_energy_with_fermi_level_at_valence_band_top_eV": {"+3": 1.36, "+2": null, "+1": 2.1, "0": 3.5, "-1": 6.67, "-2": 9.87}, "formation_energy_with_fermi_level_in_mid_gap_eV": 3.5, "growth_for_these_energies": {"favours_the_defect": "most", "chemical_potentials_from_elements_at_0_K_eV": {"O": -1.1}, "in_equilibrium_with": ["O₂ gas at 1000 K and 1 bar"]}, "opposite_growth": {"chemical_potentials_from_elements_at_0_K_eV": {"O": -3.36}, "in_equilibrium_with": ["solid GaO from our own calculations"], "adds_to_formation_energy_eV": 2.26}, "unpaired_electrons": {"+3": 1, "+2": 0, "+1": 1, "0": 0, "-1": 1, "-2": 0}, "capture_of_a_carrier": {"charge_before": 1, "captures": "electron", "zero_phonon_line_eV": 2.78, "relaxation_energy_eV": 1.5, "mean_phonon_energy_meV": 61, "huang_rhys_factor": 24.8, "classical_barrier_to_nonradiative_capture_eV": 0.27, "emission_peak_if_radiative_eV": 1.27, "emission_width_at_300_K_eV": 0.78}}, "ground_state": {"method": "r²SCAN", "program": "our DFT code", "energy_above_hull_meV_per_atom": 0, "magnetic_order": "none"}, "notes_on_the_results": {"notes": ["Aligned by the mean electrostatic potential, HSE06's valence-band top lies 0.85 eV below r²SCAN's, and its conduction-band bottom 0.33 eV above r²SCAN's, whose gap is 3.00 eV with the supercell's settings. Unless it is said below, a deep level stays put while those edges move, so its depth changes by that edge's shift.", "The formation energies and levels are from single points in our DFT code with r²SCAN, at the same k-point, on the structures that VASP relaxed: the perfect cell's and the defect's at charges of +4, +3, +2, +1, 0, −1 and −2. The elements' energies are our DFT code's too, as the chemical potentials are. The structures, the spins, the orbitals that decide which states count, the changes in the larger supercell and the relaxation that follows a capture are VASP's. So are r²SCAN's own gap and band edges above.", "With r²SCAN, VASP also relaxed the states that are stable or nearly so in a larger supercell, of 160 atoms whose images lie 12.2 Å apart, and corrected them likewise. That changed their energies by +0.11 eV at +3, +0.09 eV at +2, −0.01 eV at +1, −0.03 eV at 0, −0.03 eV at −1 and +0.09 eV at −2. The results include those changes, while the structures, the relaxation that follows a capture and any other state's energy are the first cell's. Counting from the valence-band top, the first cell alone gave (+3/+1) at 0.43 eV; (+1/0) at 1.43 eV; (0/−2) at 3.12 eV. Not all of that is settled.", "At a charge of −2, it has 4 Ga at 1.89 to 2.00 Å, and one O atom has moved 1.3 Å away from it. At a charge of −1, with one unpaired electron and 58% of the atoms' spin on one O, it has 2 Ga at 1.99 Å and 2 O at 2.15 Å. At a charge of 0, it has 1 O at 1.55 Å. At a charge of +1, with one unpaired electron and 52% of the atoms' spin on one O, it has 1 O at 1.40 Å. At a charge of +3, with one unpaired electron and 73% of the atoms' spin on two O, it has 1 O at 1.27 Å, and one Ga atom has moved 1.2 Å away from it.", "From its element at 0 K, whatever else that would form, it costs 1.10 eV less.", "At a charge of +1 the defect can capture an electron from the conduction-band bottom, which frees 2.78 eV. The atoms then move, by 3.4 amu^½ Å in mass-weighted distance, and give 1.50 eV to phonons, so the emission peaks at 1.27 eV. Of that relaxation, 0.36 eV is the correction for the cell's size, mostly for the ions' polarisation beyond it. The motion and its forces are only those within the cell. By the forces that set off that motion, the phonons' mean energy is 61 meV, and so the Huang–Rhys factor is 25. That makes the band 0.71 eV wide at half its height in the cold, and 0.78 eV at 300 K. The two states' parabolas cross 0.27 eV up, which is the classical barrier to capture without light. Any error in HSE06's gap passes into these energies. Stiff modes rule the phonons' mean energy, so the Huang–Rhys factor is a lower bound. In our tests in GaN, this method's emission peaks were 0.15 to 0.9 eV too low.", "The closed shell at a charge of +2 came out unstable beside a stable open one, from whose structure it wasn't started. So a lower form or spin of it may have been missed, and its energy and levels aren't settled.", "These numbers aren't settled, and are only for information. The charges that came out stable are +3, +1, 0, −1 and −2. With the Fermi level at the valence-band top, the formation energy came out at 1.85 eV at a charge of +2. Counted from the valence-band top, the runs put the level (+3/+1) at 0.37 eV.", "With the Fermi level at the valence-band top, the formation energy is 3.19 eV at a charge of +4. By these runs that charge is never stable, and in a larger cell the defect may not keep it.", "The size correction reaches 1.6 eV in the first supercell, so the energy at a charge of +3 is less sure. The charge −1 is stable by only 0.02 eV, which is within this method's error, so it may not be stable at all. Its structure at a charge of +2 isn't described here, and may differ by bonds that are broken or made. Each charge's spin was chosen in PBEsol, at a k-point that splits degenerate levels, so a higher one may be the true one. Only its likeliest places were calculated, so a lower one may have been missed. Only the nearest neighbours are listed, so longer bonds may be left out. HSE06 often makes so wide a gap too narrow, by a few tenths of an eV or, in the widest, by over 2 eV, so levels may lie further from one edge or both than is given, and one just inside the true gap may be missed. The edges' error also passes into the formation energies of charged states, and of those with a shallow or localised carrier."]}, "run_times": {"this_property": ["Our DFT code, r²SCAN single point, 9 runs: from 14 s (10 atoms, 96 k-points) to 74 s (80 atoms, 1 k-point) on 4 vCPUs (Intel Xeon), summing to 5.9 min.", "Our DFT code, HSE06 single point with band energies (10 atoms, 72 k-points, bands at 5 k-points): 32 s on 16 vCPUs (Intel Xeon).", "Our DFT code, r²SCAN single point with band energies (10 atoms, 200 k-points, bands at 4 k-points): 5 s on 4 vCPUs (Intel Xeon).", "Our DFT code, r²SCAN DFPT Γ-point phonons, permittivity and Born charges with their ground state (10 atoms, 96 k-points, further k-points of its own for the field's response): 20 s on 16 vCPUs (Intel Xeon).", "pydefect, finite-size charge corrections, 53 runs: 2 to 3 s each on 4 vCPUs, summing to 2.0 min.", "Its runs, timed or not, include those on the perfect crystal, and any on an element, but not those behind its hull of competing phases."]}}